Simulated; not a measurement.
{"formula": "Hf0.633Ti0.367S3", "space_group": "P2_1/m", "property": "random alloy", "of": {"alloy": "Hf1-xTixS3", "x": 0.367}, "method": {"name": "r²SCAN+rVV10 on a special quasirandom cell of 120 atoms, at 0 K and without the entropy of mixing; the gap is HSE06's without spin–orbit coupling, self-consistent on one k-point, plus what a dense mesh adds in the end members, and with degenerate band edges averaged", "program": "The DFT code, and icet 4.0 for the arrangement", "known_error": "In our tests on 150 semiconductors to which it gave 1 to 4 eV, HSE06 missed the measured gap by 0.3 eV on average, and was up to about 1 eV too narrow in ionic ones; in 15 alloys, mostly of tetrahedral semiconductors, its bowing was 0.2 eV off on average."}, "notes": ["A point with no name holds a band edge of an end member, and in the alloy may lie on a valley's slope.", "The distances are means over each shared site's 8 nearest atoms.", "The formation energy is relative to hcp Hf, ω-Ti (lower in r²SCAN+rVV10 than its usual form) and orthorhombic S₈.", "Coordinates of k are in the reciprocal axes of the conventional cell."], "caution": "Some of these results are doubtful; see the notes after them.", "values": {"band_gap_eV": 1.6, "band_gap_with_spin_orbit_eV": 1.59, "gap_type": null, "valence_top_at": "Γ", "conduction_bottom_at": "zone-boundary point k = (0, 0, 0.5)", "least_direct_gap_eV": 1.62, "gaps_to_the_conduction_edge_at_other_points_eV": {"near k = (0.2, 0, −0.05)": 1.81, "zone-boundary point k = (0.5, 0, −0.5)": 2.01, "zone-boundary point k = (0.5, 0, 0)": 2.04}, "bowing_at_this_x_eV": 0.29, "end_members_gaps_in_this_structure_eV": {"HfS3": 1.97, "TiS3": 1.08}, "mixing_energy_meV_per_atom": 6.2, "interaction_parameter_eV_per_shared_site": 0.108, "formation_energy_eV_per_atom": -1.302, "density_g_per_cm3": 4.75, "volume_Å3_per_atom": 19.83, "volume_above_vegards_law_percent": 0.4, "mean_nearest_neighbour_distances_Å": {"Hf–S": 2.61, "Ti–S": 2.54}}, "structure": {"cell": {"a": 5.069, "b": 3.528, "c": 8.945, "beta": 97.44}, "sites": [[{"Hf": 0.633, "Ti": 0.367}, "2e", 0.2152, 0.25, 0.3467], ["S", "2e", 0.0294, 0.25, 0.8249], ["S", "2e", 0.6233, 0.25, 0.8276], ["S", "2e", 0.7378, 0.25, 0.4479]], "relaxed_in": "r²SCAN+rVV10", "starting_structure": "one between the relaxed HfS3 and TiS3, both begun in the structure of HfS3, which is a calculated one from the Materials Project"}, "ground_state": {"method": "r²SCAN+rVV10", "program": "dft", "energy_above_hull_meV_per_atom": 6}, "notes_on_the_results": {"notes": ["The direct and indirect gaps are too close to tell which is the smaller.", "The structure is the supercell's average, in HfS3's symmetry, and the atoms lie up to 0.13 Å from its sites. A learned potential took the relaxation's first steps, and DFT finished it."]}, "run_times": {"this_property": ["r²SCAN+rVV10 single point, 2 runs (8 atoms): 5 s (40 k-points) and 16 s (60 k-points, spin-polarised) on 4 vCPUs.", "r²SCAN+rVV10 relaxation, 2 runs (8 atoms): 10 s (60 k-points, 7 steps) and 31 s (252 k-points, 4 steps) on 4 vCPUs (Intel Xeon).", "r²SCAN+rVV10 single point with band energies (8 atoms, 60 k-points, bands at 126 k-points): 14 s on 16 vCPUs (Intel Xeon).", "r²SCAN+rVV10 single point with band energies, 2 runs (8 atoms, 60 k-points): 8 s (bands at 32 k-points) and 17 s (bands at 11 k-points) on 4 vCPUs.", "r²SCAN+rVV10+SOC single point with band energies (8 atoms, 40 k-points, bands at 12 k-points): 23 s on 4 vCPUs (Intel Xeon Platinum 8488C).", "The learned potential PET-MAD, first guess at the structure, which DFT may not use (8 atoms): 10 s on 4 vCPUs (AMD EPYC).", "r²SCAN+rVV10 single point, 6 runs (8 atoms): from 4 s (80 k-points, light settings) to 7 s (80 k-points, spin-polarised, light settings) on 4 vCPUs (AMD EPYC), summing to 36 s.", "r²SCAN+rVV10 relaxation, 3 runs: from 10 s (8 atoms, 288 k-points, 3 steps) to 5.5 min (120 atoms, 2×2×2 k-mesh, 6 steps) on 16 vCPUs (Intel Xeon), summing to 5.9 min.", "r²SCAN+rVV10 single point with band energies, 2 runs: 3 s (8 atoms, 150 k-points, bands at 244 k-points) and 58 s (120 atoms, 1 k-point, bands at 5 k-points) on 16 vCPUs.", "r²SCAN+rVV10 single point with band energies, 4 runs (8 atoms): from 3 s (15 k-points, bands at 5 k-points) to 6 s (150 k-points, bands at 22 k-points) on 4 vCPUs (AMD EPYC), summing to 17 s.", "The learned potential PET-MAD, relaxations of the shaken end members, with the choice of their supercell (120 atoms): 51 s on 4 vCPUs (AMD EPYC).", "HSE06 single point with band energies, 4 runs (8 atoms, bands at 5 k-points): from 8 s (120 k-points) to 30 s (15 k-points) on 16 vCPUs, summing to 78 s.", "icet and the learned potential PET-MAD, search for a special quasirandom structure, and its relaxation to start DFT from (120 atoms): 57 s on 4 vCPUs (Intel Xeon).", "r²SCAN+rVV10+SOC single point with band energies, 2 runs (8 atoms, 15 k-points, bands at 5 k-points): 6 to 7 s each on 4 vCPUs (AMD EPYC).", "HSE06 single point with unfolded bands (120 atoms, 1 k-point, bands at 5 k-points): 56 min on 32 vCPUs (AMD EPYC).", "Together these used 32 vCPU-hours.", "Of these, the runs added for a random alloy's supercell (methods run: r²SCAN+rVV10, a learned potential, HSE06, r²SCAN+rVV10+SOC) used 32 vCPU-hours.", "A calculation may also rest on runs that weren't added for it.", "Its runs, timed or not, include those on its pure end members."]}}